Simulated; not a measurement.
{"formula": "In3CrS6", "space_group": "R3", "property": "magnetic ground state among collinear orders", "method": {"name": "r²SCAN", "program": "dft", "known_error": "On insulators without a U in our tests, it told rightly whether a magnet has a net moment or is an antiferromagnet in 124 of 135, missed measured ordered moments by 0.4 μB on average, and gave an order to 9 of 22 that really have none. Its competing phases and elements may have used one too. Put on one zero, their energies agreed within 0.13 meV per atom in nine of ten, but about one magnetic run in fifty ended in another state."}, "notes": ["The moments are spins alone, and a site's is that within a sphere whose radius is about 0.4 of its atom's shortest bond.", "A label such as S1 counts that element's sites, in the structure's order."], "caution": "Some of these results are doubtful; see the notes after them.", "structure": {"cell": {"a": 6.464, "c": 17.321}, "sites": [["In", "3a", 0, 0, 0], ["In", "3a", 0, 0, 0.2067], ["In", "3a", 0, 0, 0.4897], ["Cr", "3a", 0, 0, 0.6961], ["S", "9b", 0.0362, 0.3405, 0.7677], ["S", "9b", 0.0456, 0.6694, 0.2717]], "relaxed_in": "r²SCAN", "starting_structure": "a calculated one from the Alexandria database"}, "values": {"magnetic_order": "antiferromagnetic", "kind_of_order_is_decided_in_this_method": true, "net_moment_μB_per_formula_unit": 0.0, "site_moments_μB": {"Cr": [2.75, -2.75], "S1": [0.03, -0.03], "S2": [0.03, -0.03]}, "list_of_orders": [{"order": "the ground state's order (spins opposed in 2/3 of the Cr–Cr pairs at 6.46 Å and 1/3 at 6.87 Å)", "energy_meV_per_magnetic_atom": -2.5}, {"order": "spins opposed in 2/3 of the Cr–Cr pairs at 6.46 Å and 2/3 at 6.87 Å", "energy_meV_per_magnetic_atom": -0.6}, {"order": "parallel spins", "energy_meV_per_magnetic_atom": 0}, {"order": "spins opposed in none of the Cr–Cr pairs at 6.46 Å and all at 6.87 Å", "energy_meV_per_magnetic_atom": 5.4}]}, "ground_state": {"method": "r²SCAN", "program": "dft", "energy_above_hull_meV_per_atom": 40}, "notes_on_the_results": {"notes": ["By their coarse meshes of k-points, the list's energies can be several meV off.", "Spins are opposed in 2/3 of the Cr–Cr pairs at 6.46 Å and in 1/3 at 6.87 Å. The spins form alternating (101) layers, 5.3 Å apart. With its spins parallel, the net moment is 3.00 μB per formula unit, which counts the spin outside the spheres too.", "This is the lowest state found from five collinear starts. The list's distances and energies, per Cr, are from rougher runs with fewer k-points, on the structure relaxed from parallel spins. With the full k-points, and relaxed only where that promised a gain, this state lies 2.4 meV per Cr below parallel spins. Relaxing this order promised next to no gain, so its structure is the one to which the parallel start relaxed. The list leaves out the state without moments, which lies at +2412.", "Without a U, the gap in r²SCAN of a compound with moments on an open d shell can be several times too narrow."]}}